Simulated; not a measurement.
{"formula": "SnCl2", "space_group": "Pnma", "property": "relaxed structure and ground state", "method": {"name": "PBEsol", "program": "VASP 6.6.1", "in_general": "The crystal is relaxed with density functional theory in VASP, a plane-wave PAW code, using PBEsol, a GGA functional, with spin. DFT starts from a learned potential's guess (PET-MAD or PET-OMat) where that lies near the starting structure, and from the starting structure too where the guess goes far. A few collinear magnetic orders are tried wherever a moment survives, and the relaxation keeps the starting symmetry unless such an order lowers it. All this is at 0 K, for perfectly ordered crystals, without zero-point energy, spin–orbit coupling, a Hubbard U or long-range dispersion forces. VASP gives the energies, forces and stresses, and our own optimiser moves the atoms and the cell, with the stress corrected for the finite cutoff."}, "structure": {"cell": {"a": 7.69, "b": 4.308, "c": 9.273}, "sites": [["Sn", "4c", 0.2317, 0.25, 0.0736], ["Cl", "4c", 0.0172, 0.25, 0.8487], ["Cl", "4c", 0.1426, 0.25, 0.4185]], "relaxed_in": "PBEsol", "starting_structure": "a measured one from the Crystallography Open Database", "before_relaxation": {"space_group": "Pnma", "cell": {"a": 7.793, "b": 4.43, "c": 9.207}, "sites": [["Sn", "4c", 0.231, 0.25, 0.074], ["Cl", "4c", 0.022, 0.25, 0.845], ["Cl", "4c", 0.144, 0.25, 0.425]]}}, "values": {"volume_Å3_per_atom": 25.6, "density_g_per_cm3": 4.1, "formation_energy_eV_per_atom": -1.045, "band_gap_eV": 2.96, "least_direct_gap_eV": 3.19, "magnetic_order": "none"}, "measured": ["Measured at an unlisted temperature: a = 7.793 Å, b = 4.430 Å and c = 9.207 Å (Acta Crystallographica 14, 1002, 1961; COD 2310517). The relaxed volume is 3.4% smaller. In the measured cell, the relaxed fractional coordinates put every atom within 0.07 Å of its measured place."], "notes_on_the_results": {"notes": ["Relaxed SnCl₂: space group Pnma, 12 atoms in the primitive cell, 25.60 Å³ per atom, 4.10 g/cm³", "Neighbours: Sn has 7 Cl at 2.66 to 3.27 Å [2 more Cl at 3.86 Å]. Cl1 has 3 Sn (1 at 2.66 and 2 at 2.97 Å). Cl2 has 4 Sn (2 at 2.76, 1 at 3.16 and 1 at 3.27 Å, the nearest two 102° apart).", "The strongest bonds, judged by their lengths, form layers, and the shortest contact between those is Sn–Cl at 3.27 Å.", "Formation energy: −1.045 eV per atom, from white Sn (space group I4_1/amd; PBEsol puts this form 30 meV per atom lower than grey Sn) and Cl₂ molecules.", "Magnetism: no moments survive from a start with parallel spins.", "Band gap (PBEsol): 2.96 eV, indirect, from a point near k = (0, 0.36, 0) to the zone-boundary point k = (0.5, 0, 0.5). The least direct gap is 3.19 eV, at a point near k = (0.43, 0, 0.25). Here k is in the reciprocal axes of the conventional cell."]}, "run_times": {"this_calculation": ["VASP, PBEsol single point (12 atoms, 16 k-points, spin-polarised, light settings): 41 s on 16 vCPUs (AMD EPYC).", "The learned potential PET-OMat, finite-difference Hessian to precondition DFT's relaxation, 2 runs (12 atoms): 11 s each on 4 vCPUs (AMD EPYC).", "VASP, PBEsol relaxation, 2 runs (12 atoms): 2.4 min (72 k-points, 3 steps) and 2.7 min (16 k-points, 7 steps) on 16 vCPUs (AMD EPYC).", "VASP, PBEsol single point with band energies (12 atoms, 36 k-points, bands at 121 k-points): 2.8 min on 16 vCPUs (AMD EPYC).", "Together these used 2.3 vCPU-hours."]}}